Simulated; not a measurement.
{"step": "HCOOH* → HCO* + OH*", "covered_by": "Cl*, 8 in the cell, or 7.2 a nm²", "face": "Mo(321)", "about": "Part of a network of reactions for the thermal atomic layer deposition of Mo on itself. The slab was cut from the crystal at rev-vdW-DF2's lattice (a = 3.149 Å), and is 8.2 Å thick, with its lowest 45% of atoms held. It has narrow (110) terraces, between close-packed steps. In rev-vdW-DF2's tests of this slab with Cl, CO and an adatom, a finer k-mesh than the energies' moved an energy of adsorption by up to 0.02 eV (0.9%), a wider cell (where the site was the same) by 0.010 eV (0.5%), and more held layers by 0.007 eV (0.4%), where the percentages are of those energies' mean size.", "method": "Plane-wave PAW DFT in our DFT code. rev-vdW-DF2 made the structures and vibrations, from starts that learned potentials proposed, and r²SCAN+rVV10, optB88-vdW and RPBE are single points on those structures. optB88-vdW is close kin to rev-vdW-DF2, so their agreement shows little. RPBE has no dispersion, so it binds large fragments too weakly, to the slab and to each other. A star marks what is adsorbed. Energies are electronic, with no zero-point energy unless they say so. PET-MAD ran with D3 dispersion. The slab is Mo66, with its lowest 30 atoms held, in a cell of 1.11 nm² by 25 Å, with a dipole correction. Its k-mesh is 2×2 shifted for structures and 3×3 for energies, which are extrapolated from a Gaussian smearing of 0.2 eV. Each energy had a search for lower electronic states. rev-vdW-DF2's also tested for a magnet, and the other methods have spin only where it found one. In a bond or a structure the slab's atoms are marked (s) and the layer's (l), and z is from the slab's highest atom under the layer alone. Atoms count as bonded within 1.22 times the sum of their covalent radii plus 0.1 Å, and hollows of different stacking aren't told apart. Wavenumbers are with the slab held still, so by the reduced mass the stretch of a bond to one of its atoms is too low, by up to about half where that atom is much the lighter. The layer is held still too, so the stretch of a heavy atom's bond to one of its light atoms can be several times too low. The layer's copies are spectators, and whatever the equation names is added to them. Every structure has that same count, which stay whole on the slab but are arranged anew, and its energy is taken against the layer alone, as its own search arranged it, which needn't be the lowest way. What is added can squeeze the spectators into the rest of a small cell, which can cost more than on a wide face at this coverage. Only a metal atom that is added, bare or in a complex, may bond to spectators, and not if one of its ligands is their like. Any other bond to one counts as another species, and so as another step. Whether such a layer would form, or last at a process's temperature, isn't tested here. Each reactant and product is at its lowest found, in a cell of its own with the whole layer.", "the_layer_alone_in_rev-vdW-DF2": {"copies_by_their_bonds": {"Cl to 2 Mo": 5, "Cl to 3 Mo": 3}}, "search": "The learned potential PET-MAD began 18 scans and 40 guesses with the bonds half made, tried tops in 64 further arrangements of the spectators, and refined the lowest. DFT tried 3 of its lowest paths, and a lower one may exist. Moves between sites, of the spectators too, are taken to be faster than the step.", "known_errors": ["Against 15 barriers of small molecules on Ru, Rh, Ir and NiAl, derived from measurements (three are those of functionals that match molecular beams, one of them RPBE), the mean absolute error was 0.41 eV (46% of the mean size) in rev-vdW-DF2, 0.50 (55%) in r²SCAN+rVV10, 0.35 (39%) in optB88-vdW and 0.16 (18%) in RPBE. On average rev-vdW-DF2 put the 7 from the gas 0.56 eV (77%) too low, the 5 splittings on the surface 0.29 eV (31%) too low and the 3 recombinations 0.28 eV (22%) too high. In rev-vdW-DF2, 29 differences between them of over 0.2 eV (0.87 on average) were 58% off, and 86% had the right sign. So rev-vdW-DF2 missed our pass mark (0.2 eV and 25%, with differences under 50% off and 85% right in sign). RPBE met it. Trends between faces are barely tested. No measured case had a halogen, a precursor or a large ligand, or was on Mo or a silicide.", "That check is of clean faces. Among spectators only two values were checked, water's binding among O on Ru and CO's barrier to burning among O on Rh (with 0.44 of a layer, against the measured 0.5), and the mean absolute error was 0.18 eV (20% of the mean size) in rev-vdW-DF2, 0.33 (37%) in r²SCAN+rVV10, 0.18 (21%) in optB88-vdW and 0.27 (30%) in RPBE. These are too few for a pass.", "A lower arrangement may exist. A fragment that is no step's reactant has seldom had such a start.", "Of 161 random states and tops on covered faces, a search twice as long from another seed found one lower by over 0.1 eV for 29 (18%), by 1.12 eV at most, and only a higher one for 25. It found one for 1 of the 2 that had none.", "In 14 random cases with no spin in the narrower cells, VASP's r²SCAN+rVV10 gave the saddles' heights over their two ends within 0.008 eV of this program's on average (1.0% of their mean size), and 0.04 eV at worst."], "outcome": "The top is a saddle that was converged on DFT's forces, with a negative curvature along its mode. DFT relaxations from its two sides gave the structures before and after it. Those could stop at 0.05 eV/Å, so either may be a shelf and no true minimum.", "top_above_the_reactants_eV": {"covered": {"rev-vdW-DF2": 0.44, "r²SCAN+rVV10": 0.52, "optB88-vdW": 0.42, "RPBE": 0.41, "range": "0.11 eV, 25% of their mean size (0.10 eV without RPBE)"}, "clean": {"rev-vdW-DF2": 0.24, "r²SCAN+rVV10": 0.25, "optB88-vdW": 0.22, "RPBE": 0.52}}, "top_above_the_free_molecule_eV": {"covered": {"rev-vdW-DF2": -0.61, "r²SCAN+rVV10": -0.87, "optB88-vdW": -0.59, "RPBE": 0.75, "range": "1.62 eV, 230% of their mean size (0.28 eV without RPBE)", "signs": "differ, but only by RPBE's"}, "clean": {"rev-vdW-DF2": -1.52, "r²SCAN+rVV10": -1.8, "optB88-vdW": -1.54, "RPBE": -0.54}}, "top_above_the_products_eV": {"covered": {"rev-vdW-DF2": 1.97, "r²SCAN+rVV10": 2.09, "optB88-vdW": 1.95, "RPBE": 2.02, "range": "0.14 eV, 7% of their mean size (0.14 eV without RPBE)"}, "clean": {"rev-vdW-DF2": 2.06, "r²SCAN+rVV10": 2.23, "optB88-vdW": 2.06, "RPBE": 2.16}}, "reaction_energy_eV": {"covered": {"rev-vdW-DF2": -1.54, "r²SCAN+rVV10": -1.58, "optB88-vdW": -1.53, "RPBE": -1.61, "range": "0.08 eV, 5% of their mean size (0.05 eV without RPBE)", "signs": "agree"}, "clean": {"rev-vdW-DF2": -1.83, "r²SCAN+rVV10": -1.98, "optB88-vdW": -1.85, "RPBE": -1.63}}, "rise_of_the_top_from_the_clean_face_eV": {"rev-vdW-DF2": 0.92, "r²SCAN+rVV10": 0.93, "optB88-vdW": 0.95, "RPBE": 1.3, "range": "0.38 eV, 37% of their mean size (0.03 eV without RPBE)", "signs": "agree"}, "rates": {"about": "By transition-state theory, at kT/h over the highest in free energy of the top and the two sides, with no tunnelling, diffusion or count of equivalent paths. Where two fragments meet, a constant is per site, and is to be multiplied by both coverages. The adsorbate's atoms vibrate harmonically on a rigid slab, with imaginary modes and those under 50 cm⁻¹ raised to that, which understates the entropy of what is loosely bound. They leave out the layer's own vibrations and the entropy of its arrangements.", "°C": [200, 300, 400], "forward": {"rev-vdW-DF2_zero_point_change_to_the_top_eV": -0.04, "rev-vdW-DF2_prefactor_over_the_top_at_300_°C_per_s": "7.8e+12", "log10_rate_constant_per_s": {"rev-vdW-DF2": [8.6, 9.4, 9.9], "r²SCAN+rVV10": [7.8, 8.7, 9.4], "optB88-vdW": [8.8, 9.5, 10.1], "RPBE": [8.9, 9.6, 10.1], "range": [1.1, 0.9, 0.7], "range_without_RPBE": [1.0, 0.8, 0.7]}}, "backward": {"rev-vdW-DF2_zero_point_change_to_the_top_eV": 0.01, "rev-vdW-DF2_prefactor_over_the_top_at_300_°C_per_s": "5.0e+12", "log10_rate_constant_per_s": {"rev-vdW-DF2": [-8.4, -4.8, -2.2], "r²SCAN+rVV10": [-9.7, -5.8, -3.1], "optB88-vdW": [-8.2, -4.5, -2.0], "RPBE": [-9.0, -5.2, -2.5], "range": [1.5, 1.3, 1.1], "range_without_RPBE": [1.5, 1.3, 1.1]}}, "from_the_gas": {"about": "Of an ideal gas that is trapped at every collision, and then either leaves or takes this step, on 15 sites a nm². It assumes a free way to where the path begins, which may be a ready hole in the layer, so the real chance may be orders of magnitude lower.", "collisions_per_site_and_s_at_10_Pa": [12000.0, 11000.0, 10000.0], "log10_chance_per_collision_if_the_way_in_is_free": {"rev-vdW-DF2": [0.0, -0.2, -0.6], "r²SCAN+rVV10": [0.0, 0.0, 0.0], "optB88-vdW": [0.0, -0.2, -0.6], "RPBE": [-13.1, -11.7, -10.6], "range": [13.1, 11.7, 10.6], "range_without_RPBE": [0.0, 0.2, 0.6]}}}, "in_rev-vdW-DF2": {"apart": {"HCOOH*": "O to 3 Mo; C to 3 Mo; O to 1 Mo", "HCO*": "C to 3 Mo; O to 2 Mo", "OH*": "O to 2 Mo"}, "along_the_path": {"before": {"eV_against_the_top_on_the_structures_mesh": -0.17, "parting_C2–O4_Å": 1.45, "bonded": "O to 2 Mo; C to 2 Mo; O to 1 Mo"}, "top": {"eV_against_the_top_on_the_structures_mesh": 0.0, "parting_C2–O4_Å": 1.8, "bonded": "O to 2 Mo (×2); C to 2 Mo"}, "after": {"eV_against_the_top_on_the_structures_mesh": -1.32, "parting_C2–O4_Å": 2.7, "bonded": "O to 2 Mo; C to 3 Mo; O to 3 Mo"}}, "at_the_top": {"bonds_to_the_slab_Å": {"O1–Mo(s)": [2.15, 2.32], "C2–Mo(s)": [2.2, 2.39], "O4–Mo(s)": [2.2, 2.25]}, "own_bonds_Å": {"O1–C2": 1.31, "C2–H3": 1.1, "O4–H5": 1.0}, "bader_charge_e": -0.95, "bader_charges_e": {"O1": -1.11, "C2": 0.54, "H3": 0.08, "O4": -1.04, "H5": 0.58}, "work_function_eV": {"the_layer_alone": 5.08, "with_it": 4.94}, "wavenumbers_cm-1": "303i 171 244 254 352 394 431 540 722 917 986 1211 1238 2953 3206", "to_the_nearest_spectators_Å": ["H5–Cl(l) 2.13", "C2–Cl(l) 2.90", "O4–Cl(l) 2.93"], "structure_Å": "O1 0.00 0.00 1.60; C2 -1.19 -0.50 1.37; H3 -1.86 -0.56 2.24; O4 -1.02 -2.25 0.99; H5 -1.68 -2.89 1.38; Mo(s) 1.17 -0.55 -0.11; Mo(s) -0.83 1.36 -0.08; Mo(s) -1.80 -1.04 -0.67; Mo(s) 0.17 -2.86 -0.82; Cl(l) -3.11 -4.42 1.73; Cl(l) -3.97 -0.91 0.66; Cl(l) 0.34 -4.83 0.72"}}, "notes": ["In RPBE the reactant lies above the free molecule at this structure, so barriers and rates from that state mean little there."], "doubts": ["The barrier to getting through the layer from the gas has no estimate here, and may be what limits this step."], "run_times": ["a search for a fragment's layers with the learned potential PET-MAD (84 atoms): 1,745 s on 16 vCPUs (AMD EPYC).", "anneals by molecular dynamics, and relaxations with a learned potential, and not DFT (74 atoms): 164 s on one shared H100.", "relaxations with a learned potential, and not DFT (74 atoms): 1 s on one shared H100.", "rev-vdW-DF2 relaxation of a slab in our DFT code, 5 runs (74 atoms): 88 to 223 s each on 16 vCPUs (AMD EPYC, Intel Xeon).", "rev-vdW-DF2 single point on a slab in our DFT code, with a search for lower electronic states, 3 runs (74 to 79 atoms): 23 to 1,078 s each on 16 vCPUs (AMD EPYC, Intel Xeon).", "a search for a fragment's poses with the learned potential PET-MAD (71 atoms): 361 s on 16 vCPUs (Intel Xeon).", "a search for a step's saddles with the learned potential PET-MAD, 2 runs (71 to 79 atoms): 529 to 1,283 s each on 16 vCPUs (AMD EPYC).", "a search for a fragment's poses among spectators with the learned potential PET-MAD (79 atoms): 472 s on 16 vCPUs (AMD EPYC).", "rev-vdW-DF2 search for a saddle and its ends in our DFT code, with the learned potential PET-MAD choosing the steps (79 atoms): 964 s on 16 vCPUs (AMD EPYC).", "r²SCAN+rVV10 single point on a slab in our DFT code, with a search for lower electronic states, 2 runs (74 to 79 atoms): 146 to 201 s each on 16 vCPUs (AMD EPYC).", "optB88-vdW single point on a slab in our DFT code, with a search for lower electronic states, 2 runs (74 to 79 atoms): 74 to 78 s each on 16 vCPUs (AMD EPYC).", "RPBE single point on a slab in our DFT code, with a search for lower electronic states, 2 runs (74 to 79 atoms): 65 to 67 s each on 16 vCPUs (AMD EPYC, Intel Xeon).", "rev-vdW-DF2 force constants of an adsorbate by finite differences in our DFT code (79 atoms): 939 s on 16 vCPUs (Intel Xeon)."]}